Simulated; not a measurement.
{"formula": "Ti2VAl3", "space_group": "Cmmm", "property": "orbital make-up of the electronic states", "method": {"name": "r²SCAN, with Löwdin's projections of the states", "program": "our DFT code", "known_error": "In our tests on 61 crystals, our DFT code and VASP agreed within 0.05 eV on a centre and 1 point on a share nine times in ten, but another choice of orbitals often changes a share by 10 to 60% of itself, and typically moves a centre by 0.1 eV, or by 0.3 for an early metal's d and 0.7 for a metal's p."}, "notes": ["Our DFT code projects the states on free atoms' orbitals, made orthogonal by Löwdin's method, and our own script averages over energy, so counts and shares are approximate.", "A shell's centre is the mean energy of the middle 80% of its filled states, over all its element's atoms, and its marks are the means around their 10% and 90% points. Its count includes its share of the bonds, so a formally empty shell has one too.", "Energies are from the Fermi level, and states are counted down to −17 eV. A shell may have gaps between its marks, so its centre is a mean and needn't be a level. Weight in a distant band can pull a mark far out, and the centre too.", "Densities of states are of both spins, and are converged to about 5%, except beside narrow peaks and in dips. Those at the Fermi level are averaged over about 0.1 eV, so beside a steep edge they take in its tail.", "The rest of the states lies in shells that aren't named, such as most elements' outer s, or in no orbital, as between the atoms. Most metals' empty p shells aren't projected on, so their neighbours' counts and shares take in part of that weight.", "The remaining notes are on the crystal's structure and ground state.", "r²SCAN can give a metal moments that are too large, or that the real one lacks, and can choose the wrong order."], "structure": {"cell": {"a": 3.957, "b": 11.754, "c": 4.031}, "sites": [["Ti", "4i", 0, 0.3378, 0], ["V", "2a", 0, 0, 0], ["Al", "2c", 0.5, 0, 0.5], ["Al", "4j", 0, 0.1657, 0.5]], "relaxed_in": "r²SCAN", "starting_structure": "a calculated one from the Alexandria database"}, "values": {"filled_shells": {"Ti 3d": {"electrons_per_atom": 3.0, "centre_eV": -1.51, "lower_mark_eV": -4.0, "upper_mark_eV": -0.4}, "V 3d": {"electrons_per_atom": 3.9, "centre_eV": -1.62, "lower_mark_eV": -3.5, "upper_mark_eV": -0.5}, "Al 3p": {"electrons_per_atom": 2.4, "centre_eV": -3.22, "lower_mark_eV": -6.8, "upper_mark_eV": -1.1}}, "states_at_the_fermi_level_per_eV_per_atom": 0.47, "mean_states_per_eV_per_atom_in_ranges_from_the_fermi_level": {"−1.5 to 0 eV": 0.73, "−0.3 to 0 eV": 0.42, "0 to 0.3 eV": 0.47, "0 to 1.5 eV": 0.72}, "shares_at_the_fermi_level_percent": {"Ti 3d": 47, "V 3d": 28, "Al 3p": 17, "the rest": 8}, "states_at_the_fermi_level_per_eV_per_atom_of_its_element": {"Ti 3d": 0.66, "V 3d": 0.79, "Al 3p": 0.16}}, "ground_state": {"method": "r²SCAN", "program": "our DFT code", "energy_above_hull_meV_per_atom": 7, "magnetic_order": "antiferromagnetic"}, "notes_on_the_results": {"notes": ["Within 1.5 eV of the Fermi level the density of states, per eV and atom and averaged over about 0.1 eV, is highest (1.18) at the upper end of that range. Within 1.5 eV of the Fermi level it is lowest (0.38) at −0.15 eV."]}, "run_times": {"this_property": ["Our DFT code, r²SCAN single point with density of states (12 atoms, 10×10×10 k-mesh, 18×18×18 k-mesh for the density of states, spin-polarised): 1.8 min on 16 vCPUs (AMD EPYC)."]}}